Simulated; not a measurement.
{"formula": "TiAuAl", "space_group": "P6_3/mmc", "property": "vacancy", "of": {"defect": "Ti vacancy", "charge": 0}, "method": {"name": "r²SCAN supercell, relaxed in a fixed cell", "program": "dft", "known_error": "In 25 pure metals the vacancy's energy was 0.3 eV from the measured one on average and up to 1.1 eV off; no alloy or metallic compound was checked, and of magnetic compounds only two oxides, whose O vacancies were 0.3 and 0.9 eV too high."}, "notes": ["It is in an antiferromagnetic supercell of 48 atoms that repeats every 9.6 Å.", "In the compound the chemical potential of Ti is at most its element's, and wherever it is lower, the vacancy costs less by as much.", "The values leave out spin–orbit coupling.", "The remaining notes are on the crystal's structure and ground state.", "r²SCAN can give a metal moments that are too large, or that the real one lacks, and can choose the wrong order."], "caution": "The crystal's structure or ground state is in some doubt; see the notes after the results.", "structure": {"cell": {"a": 4.406, "c": 5.844}, "sites": [["Ti", "2a", 0, 0, 0], ["Au", "2c", "1/3", "2/3", 0.25], ["Al", "2d", "1/3", "2/3", 0.75]], "relaxed_in": "r²SCAN", "starting_structure": "a calculated one from the Materials Project"}, "values": {"formation_energy_with_its_atom_put_in_its_element_eV": 1.39, "the_same_with_no_atom_moved_eV": 1.74, "element_as": "ω-Ti (space group P6/mmm, lower in r²SCAN than its usual form)", "change_of_net_moment_muB": 1.3}, "ground_state": {"method": "r²SCAN", "program": "dft", "energy_above_hull_meV_per_atom": 0, "magnetic_order": "antiferromagnetic"}, "notes_on_the_results": {"notes": ["Relaxing moves the nearest atoms: 2 Ti by under 0.01 Å; 6 Al by 0.22 Å inwards; 6 Au by 0.06 Å outwards. The distances that shorten by 0.4 Å or more, to under 3.6 Å, are 6 Al–Al from 3.87 to 3.39 Å.", "A learned potential (PET-OMat) gave DFT its first guess, and found no other low minimum by pushing the atoms around this vacancy. From the undistorted crystal, DFT reached the same energy.", "The remaining notes are on the crystal's structure and ground state.", "A non-collinear magnetic order, of which none was calculated, is likely to be lower."]}, "run_times": {"this_property": ["The learned potential PET-OMat, relaxations of a supercell with a vacancy (47 atoms, 1 defect position): 28 s on 16 vCPUs (AMD EPYC).", "r²SCAN relaxation in a fixed cell, 3 runs (3×3×3 k-mesh, spin-polarised): from 58 s (48 atoms, 4 steps) to 96 s (47 atoms, 6 steps) on 16 vCPUs (AMD EPYC), summing to 3.5 min.", "r²SCAN single point, 3 runs (spin-polarised): from 23 s (12 atoms, 768 k-points) to 4.5 min (47 atoms, 192 k-points) on 16 vCPUs (AMD EPYC), summing to 5.5 min.", "r²SCAN single point (12 atoms, 108 k-points, spin-polarised): 19 s on 4 vCPUs (AMD EPYC).", "Together these used 2.6 vCPU-hours.", "Its runs, timed or not, include those on the perfect crystal, but not any shared ones behind its element's energy."]}}